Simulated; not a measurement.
{"formula": "Ba3CeCrS6", "space_group": "R-3c", "property": "magnetic ordering temperature, exchange couplings and magnons", "method": {"name": "r²SCAN linear response, with a classical Monte Carlo", "program": "The DFT code and UppASD 6.0.2", "known_error": "On insulators it came within a fifth of the measured ordering temperature for 10 of 16 in our first test, but within a quarter for only 3 of 11 in a second, where it gave 0.5 to 5 times the measured one."}, "notes": ["These values belong to the calculated collinear order, which may well not be the real one, and another order would have others.", "The spins are turned slightly, with all the electrons free to relax, and the energy is mapped on E = −Σ J e·e over pairs of unit vectors, so a positive J favours parallel spins.", "The response is on a k-mesh of 54 points, with 232 empty bands and a smearing of 0.05 eV.", "The Curie–Weiss temperature is much rougher than an ordering temperature, and can have the wrong sign where couplings compete.", "For Cr, Mn, Fe and Ni, r²SCAN's couplings are about 1.1 to 1.7 times too strong (judging by Alaei et al., arXiv:2504.15764). Classical spins order too low, which partly hides that in the temperature.", "The remaining notes are on the crystal's structure and ground state.", "r²SCAN leaves the 4f electron of trivalent Ce at the Fermi level, which can make an insulator a metal. A partly filled 4f shell has several states in r²SCAN, and a calculation can end in one that is up to 0.1 eV per atom above the lowest.", "Beside the open 4f shell of trivalent Ce, Eu or Yb, the gap in r²SCAN+rVV10 usually opens at the 4f levels, and was 4 to 8 times too narrow in our tests on five oxides.", "r²SCAN+rVV10 can choose the wrong magnetic order, or give one to a crystal that really has none."], "caution": "Some of these results are doubtful; see the notes after them.", "values": {"curie_temperature_K": null}, "structure": {"cell": {"a": 11.965, "c": 13.836}, "sites": [["Ba", "18e", 0.3737, 0, 0.25], ["Ce", "6a", 0, 0, 0.25], ["Cr", "6b", 0, 0, 0], ["S", "36f", 0.0233, 0.1773, 0.3933]], "relaxed_in": "r²SCAN+rVV10", "starting_structure": "a guess, made by putting other elements into another crystal's structure, and relaxing or resizing it with learned potentials"}, "ground_state": {"method": "r²SCAN+rVV10", "program": "dft", "energy_above_hull_meV_per_atom": 0, "magnetic_order": "ferrimagnetic", "kind_of_order_is_decided_in_this_method": false}, "notes_on_the_results": {"notes": ["Because of the f moments of Ce, none of the figures below is given as a value.", "In this calculation it is an insulator, with a gap of 0.29 eV. That is judged on a k-mesh, between whose points so narrow a gap may close. Its spins are Ce 0.98 and Cr 2.96 μB, with what they induce around them. Spin–orbit coupling is left out, and the functional describes the f moments of Ce badly, so what follows may be far from the truth.", "The chief couplings in meV, each with the first atom's number of such neighbours and how their spins lie: Ce–Cr −7.39 (1 at 3.46 Å, opposed), −5.19 (1 at 3.46 Å, parallel), +0.14 (3 at 7.00 Å, opposed), −0.04 (3 at 7.00 Å, parallel); Cr–Cr −1.49 (2 at 6.92 Å, opposed), −0.21 (6 at 7.28 Å, opposed).", "All of one atom's couplings add up to: Ce +1.86, Cr +5.91 meV. In such a sum each counts as positive where it favours this order. The model fades them out between 7 and 14 Å, and each sum is of the faded ones, though the chief couplings are given whole. Pairs that the crystal's symmetry relates have different couplings in this order, which no Heisenberg model on a rigid lattice would give. The couplings are therefore averaged, and then add up to: Ce +0.25, Cr +4.30 meV. In the model, parallel spins lie 8.2 meV per spin above this order, with the structure held.", "Cooled in UppASD, the model ends in a spiral or canted state, 4.7 meV per spin below this order. That gain is 80.5% of the cooled state's energy. In that state the Ce–Cr pairs at 3.46 Å that are parallel in this order have a mean cosine of −1.00, and the Cr–Cr pairs at 6.92 Å that are opposed in this order have a mean cosine of +1.00. That is for the averaged couplings. With those that were calculated, a small turn lowers this order's energy markedly, so a canted state or another order may lie lower.", "In a classical Monte Carlo (UppASD) the cooled state orders at 8.8 K, against 45 K in mean field. That state isn't the collinear order that was calculated. Couplings from small turns may not hold so far from the calculated order, so they suggest only that turning some spins would lower it. The Curie–Weiss temperature is −42 K for these classical spins. In a ferrimagnet the Curie–Weiss temperature describes only the susceptibility far above the transition, and says little about the transition itself.", "In our tests this response put near neighbours' couplings up to about 4 meV too far in favour of the order that it started from. With couplings as weak as these, that can decide whether the order is stable, and raise its temperature and its magnons' energies and speeds.", "With the same couplings, quantum spins that all had one S would have mean-field and Curie–Weiss temperatures (S + 1)/S times as large as these classical ones. But the model's moments differ in size, and if the real spins do too, no such factor holds.", "The remaining notes are on the crystal's structure and ground state.", "The magnetic order is undecided, since the lowest states are too close to rank with confidence.", "The gap depends on the order: in r²SCAN+rVV10 and on the same k-points, another state, with opposed spins and no net moment, has a gap that is 0.08 eV wider."]}, "run_times": {"this_property": ["r²SCAN single point (22 atoms, 32 k-points, spin-polarised, light settings): 31 s on 16 vCPUs (Intel Xeon).", "r²SCAN single point with exchange couplings (22 atoms, 54 k-points, spin-polarised): 14 min on 16 vCPUs (Intel Xeon).", "UppASD, classical Heisenberg Monte Carlo temperature scan with the model's ground state (4 spins and 172 couplings per cell, supercells of some thousands of spins): 36 s on 16 vCPUs (AMD EPYC).", "Together these used 3.9 vCPU-hours."]}}